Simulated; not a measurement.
{"formula": "KNa2AgCl4", "space_group": "Cmcm", "property": "effective masses", "method": {"name": "r²SCAN+rVV10 without spin–orbit coupling or phonons, as the bare bands' conductivity masses, averaged over each edge's carriers at 300 K", "program": "The DFT code and BoltzTraP2 26.3.1", "known_error": "We have no test on bands as narrow as its holes', whose masses depend strongly on the functional, and whose real carriers often hop as small polarons, while in our tests the electrons' masses of 12 semiconductors were 8% off HSE06's."}, "notes": ["A carrier's mass is the harmonic mean over directions.", "The distance to the next band is the least at one k-point, among the states within 0.1 eV of the edge.", "Values are capped at 50 mₑ. A heavier mass is only rough, and the interpolation's noise can make it far too light.", "The remaining notes are on the crystal's structure and ground state.", "r²SCAN+rVV10 puts Cu's and Ag's filled d levels too high, so such a compound's gap is typically 1 to 2 eV too narrow, and can close."], "structure": {"cell": {"a": 4.102, "b": 13.793, "c": 13.88}, "sites": [["K", "4c", 0, 0.1339, 0.25], ["Na", "8f", 0, 0.3753, 0.0487], ["Ag", "4c", 0, 0.8616, 0.25], ["Cl", "4a", 0, 0, 0], ["Cl", "4c", 0, 0.4686, 0.25], ["Cl", "8f", 0, 0.2593, 0.6116]], "relaxed_in": "r²SCAN+rVV10", "starting_structure": "a calculated one from the Alexandria database"}, "values": {"electron_mass_mₑ": 0.49, "electron_masses_by_direction_mₑ": {"along a": 0.44, "along c": 0.51, "along b": 0.52}, "electron_density_of_states_mass_mₑ": 0.48, "effective_density_of_conduction_states_at_300_K_per_cm3": 8.3e+18, "conduction_bottom_at": "Γ", "distance_to_the_next_conduction_band_eV": 0.53, "hole_mass_mₑ": 3.3, "hole_masses_by_direction_mₑ": {"along a": 1.3, "along c": 8.6, "along b": "over 50"}, "hole_density_of_states_mass_mₑ": 6.6, "effective_density_of_valence_states_at_300_K_per_cm3": 4.2e+20, "valence_top_at": "Γ", "distance_to_the_next_valence_band_eV": 0.0}, "ground_state": {"method": "r²SCAN+rVV10", "program": "dft", "energy_above_hull_meV_per_atom": 47, "magnetic_order": "none"}, "notes_on_the_results": {"notes": ["Holes, whose edge lies at Γ: 1.26 mₑ along a, 8.61 along c and 300 along b, with a harmonic mean of 3.28. Their density-of-states mass, with all bands and valleys, is 6.55 mₑ. At the edge's own wavevector, the next band lies 0.05 eV lower. Among the states within 0.1 eV of the edge, that vertical distance falls to zero."]}, "run_times": {"this_property": ["r²SCAN+rVV10 single point with band energies, 6 runs (16 atoms, 24 k-points): from 11 s (bands at 40 k-points) to 45 s (bands at 320 k-points) on 16 vCPUs (Intel Xeon), summing to 2.8 min.", "BoltzTraP2, band interpolation and Boltzmann transport (16 atoms, 8 bands, 469 irreducible k-points): 15 s on 4 vCPUs (AMD EPYC).", "Together these used 46 vCPU-minutes."]}}